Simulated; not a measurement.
{"formula": "Hg(HF)2(AsF6)2", "space_group": "P-1", "property": "effective masses", "method": {"name": "r²SCAN+rVV10 without spin–orbit coupling or phonons, as the bare bands' conductivity masses, averaged over each edge's carriers at 300 K", "program": "The DFT code and BoltzTraP2 26.3.1", "known_error": "We have no test on bands as narrow as its holes', whose masses depend strongly on the functional, and whose real carriers often hop as small polarons, while in our tests the electrons' masses of 12 semiconductors were 8% off HSE06's."}, "notes": ["A carrier's mass is the harmonic mean over directions.", "The distance to the next band is the least at one k-point, among the states within 0.1 eV of the edge.", "A density-of-states mass gives the effective density of states at 300 K, and can lie under the conductivity mass where a band isn't parabolic.", "Spin–orbit coupling on its heavy atoms can change the masses markedly.", "Values are capped at 50 mₑ. A heavier mass is only rough, and the interpolation's noise can make it far too light.", "Coordinates of k are in the reciprocal axes of the conventional cell.", "The remaining notes are on the crystal's structure and ground state.", "The gap of a halide in r²SCAN+rVV10 is typically 25 to 35% too narrow, by our tests.", "With spin–orbit coupling a gap in r²SCAN+rVV10 is usually too narrow, so it needn't be nearer the real one than the gap without."], "caution": "The crystal's structure or ground state is in some doubt; see the notes after the results.", "values": {"electron_mass_mₑ": 1.2, "electron_masses_by_direction_mₑ": {"at 11° from the normal to the bc plane": 0.96, "at 8° from b": 1.0, "at 7° from the normal to the ab plane": 1.7}, "electron_density_of_states_mass_mₑ": 1.1, "effective_density_of_conduction_states_at_300_K_per_cm3": 3e+19, "conduction_bottom_at": "Γ", "distance_to_the_next_conduction_band_eV": 2.45, "hole_mass_mₑ": 25, "hole_masses_by_direction_mₑ": {"at 8° from [111]": 16, "at 13° from [01−1]": 24, "at 24° from the normal to the bc plane": "over 50"}, "hole_density_of_states_mass_mₑ": 21, "effective_density_of_valence_states_at_300_K_per_cm3": 2.5e+21, "valence_top_at": "near k = (−0.17, 0.27, 0.11)", "distance_to_the_next_valence_band_eV": 0.05}, "structure": {"cell": {"a": 4.847, "b": 6.944, "c": 7.449, "alpha": 93.14, "beta": 77.3, "gamma": 77.71}, "sites": [["Hg", "1a", 0, 0, 0], ["As", "2i", 0.3791, 0.3098, 0.258], ["H", "2i", 0.0706, 0.3502, 0.8153], ["F", "2i", 0.0821, 0.4265, 0.1706], ["F", "2i", 0.178, 0.2169, 0.8141], ["F", "2i", 0.1601, 0.3041, 0.4682], ["F", "2i", 0.3128, 0.0793, 0.1813], ["F", "2i", 0.3145, 0.8251, 0.6822], ["F", "2i", 0.3961, 0.7048, 0.9678], ["F", "2i", 0.4471, 0.5328, 0.3147]], "relaxed_in": "r²SCAN+rVV10", "starting_structure": "a measured one from the Crystallography Open Database"}, "ground_state": {"method": "r²SCAN+rVV10", "program": "dft", "energy_above_hull_meV_per_atom": 1, "magnetic_order": "none"}, "notes_on_the_results": {"notes": ["Holes, whose edge lies at a point near k = (−0.17, 0.27, 0.11): 16.5 mₑ at 8° from [111], 24.1 at 13° from [01−1] and 63 at 24° from the normal to the bc plane, with a harmonic mean of 25.4. Their density-of-states mass, with all bands and valleys, is 21.4 mₑ. At the edge's own wavevector, the next band lies 0.16 eV lower. Among the states within 0.1 eV of the edge, that vertical distance falls to about 0.05 eV.", "The remaining notes are on the crystal's structure and ground state.", "The crystal's relaxation moved far from the starting structure.", "Its volume ends 6% smaller than in the measured structure from which it began. The calculation leaves out thermal and zero-point expansion."]}, "run_times": {"this_property": ["r²SCAN+rVV10 single point with band energies, 6 runs (19 atoms, 45 k-points): from 5 s (bands at 1 k-point) to 23 s (bands at 121 k-points) on 16 vCPUs (Intel Xeon), summing to 90 s.", "BoltzTraP2, band interpolation and Boltzmann transport (19 atoms, 8 bands, 579 irreducible k-points): 10 s on 4 vCPUs (Intel Xeon).", "Together these used 25 vCPU-minutes."]}}